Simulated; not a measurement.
{"formula": "Sc4FeCu3", "space_group": "P4/mmm", "property": "orbital make-up of the electronic states", "method": {"name": "r²SCAN, with Löwdin's projections of the states", "program": "our DFT code", "known_error": "In our tests on 61 crystals, our DFT code and VASP agreed within 0.05 eV on a centre and 1 point on a share nine times in ten, but another choice of orbitals often changes a share by 10 to 60% of itself, and typically moves a centre by 0.1 eV, or by 0.3 for an early metal's d and 0.7 for a metal's p."}, "notes": ["Our DFT code projects the states on free atoms' orbitals, made orthogonal by Löwdin's method, and our own script averages over energy, so counts and shares are approximate.", "A shell's centre is the mean energy of the middle 80% of its filled states, over all its element's atoms, and its marks are the means around their 10% and 90% points. Its count includes its share of the bonds, so a formally empty shell has one too.", "Energies are from the Fermi level, and states are counted down to −12 eV, or −17 for Sc 3d. A shell may have gaps between its marks, so its centre is a mean and needn't be a level. Weight in a distant band can pull a mark far out, and the centre too.", "Densities of states are of both spins, and are converged to about 5%, except beside narrow peaks and in dips. Those at the Fermi level are averaged over about 0.1 eV, so beside a steep edge they take in its tail.", "The rest of the states lies in shells that aren't named, such as most elements' outer s, or in no orbital, as between the atoms. Most metals' empty p shells aren't projected on, so their neighbours' counts and shares take in part of that weight.", "The d shell of Sc is wide enough to take in part of the neighbours' states, so its weight in the filled states and at the Fermi level can be too high.", "The remaining notes are on the crystal's structure and ground state.", "r²SCAN puts the magnetic metals Cr, Fe and Co too low in energy beside many of their compounds, so one that has been made can seem unstable, most of all where that element is among its competing phases.", "r²SCAN can give a metal moments that are too large, or that the real one lacks, and can choose the wrong order."], "structure": {"cell": {"a": 3.218, "c": 13.007}, "sites": [["Sc", "2g", 0, 0, 0.121], ["Sc", "2g", 0, 0, 0.3752], ["Fe", "1c", 0.5, 0.5, 0], ["Cu", "1d", 0.5, 0.5, 0.5], ["Cu", "2h", 0.5, 0.5, 0.2498]], "relaxed_in": "r²SCAN", "starting_structure": "a calculated one from the Alexandria database"}, "values": {"filled_shells": {"Sc 3d": {"electrons_per_atom": 2.0, "centre_eV": -1.77, "lower_mark_eV": -4.0, "upper_mark_eV": -0.2}, "Fe 3d": {"electrons_per_atom": 6.8, "centre_eV": -1.94, "lower_mark_eV": -3.1, "upper_mark_eV": -0.3}, "Cu 3d": {"electrons_per_atom": 9.7, "centre_eV": -3.35, "lower_mark_eV": -3.8, "upper_mark_eV": -2.7}}, "states_at_the_fermi_level_per_eV_per_atom": 0.88, "mean_states_per_eV_per_atom_in_ranges_from_the_fermi_level": {"−1.5 to 0 eV": 0.76, "−0.3 to 0 eV": 0.99, "0 to 0.3 eV": 0.82, "0 to 1.5 eV": 0.8}, "shares_at_the_fermi_level_percent": {"Sc 3d": 46, "Fe 3d": 25, "Cu 3d": 5, "the rest": 25}, "states_at_the_fermi_level_per_eV_per_atom_of_its_element": {"Sc 3d": 0.8, "Fe 3d": 1.77, "Cu 3d": 0.11}}, "ground_state": {"method": "r²SCAN", "program": "our DFT code", "energy_above_hull_meV_per_atom": 60, "magnetic_order": "antiferromagnetic"}, "notes_on_the_results": {"notes": ["Within 1.5 eV of the Fermi level the density of states, per eV and atom and averaged over about 0.1 eV, is highest (1.29) at +0.70 eV. It stays above half of that from −1.08 to +0.93 eV. Within 1.5 eV of the Fermi level it is lowest (0.41) at +1.10 eV."]}, "run_times": {"this_property": ["Our DFT code, r²SCAN single point with density of states (16 atoms, 363 k-points, 1,200-point k-mesh for the density of states, spin-polarised): 1.9 min on 16 vCPUs (Intel Xeon)."]}}